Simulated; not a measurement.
{"formula": "CaTiSiO5", "space_group": "C2/c", "property": "Seebeck coefficient against doping and temperature", "of": {"carriers": "electrons"}, "method": {"name": "Boltzmann equation at a constant relaxation time, on r²SCAN's bands with spin–orbit coupling", "program": "The DFT code and BoltzTraP2 26.3.1", "known_error": "In our only tests with gaps over 1 eV in r²SCAN, on three oxides and TiCoSb, whose gaps reach 2.2 eV, it fell short of all 14 measured coefficients, typically by a third."}, "notes": ["BoltzTraP2 interpolated the bands from 296 k-points that symmetry leaves distinct, and misses further points near the edges by about 2 meV.", "Each mass is that of one parabolic band with as many electrons and the same conductivity or Seebeck coefficient.", "The values without an axis are for grains of all orientations side by side. In so low a symmetry the axes are the conductivity's principal ones, which are found anew at each doping and temperature.", "While one sign of carrier conducts, the coefficient depends on how the relaxation time changes with energy, and not on its length. The second set of values has scattering in proportion to the density of states, which in doped crystals missed measurements by more, nearly always falling short, and sometimes had the wrong sign.", "Doping only moves the Fermi level in the static crystal's bands, which is crude at 10²¹ per cm³. Phonon drag and polarons are left out, and whether the crystal can be so doped or so heated isn't calculated.", "The remaining notes are on the crystal's structure and ground state.", "A measured crystal that otherwise matches it is reported with a distortion to a lower symmetry, which the calculated one lacks.", "In a wide-gap oxide of Ti, V, Nb, Ta, Mo or W, the gap in r²SCAN is typically 0 to 15% below the measured edge of absorption, by our tests."], "caution": "Some of these results are doubtful; see the notes after them.", "structure": {"cell": {"a": 6.574, "b": 8.697, "c": 7.038, "beta": 113.81}, "sites": [["Ca", "4e", 0, 0.3296, 0.25], ["Ti", "4a", 0, 0, 0], ["Si", "4e", 0, 0.681, 0.25], ["O", "4e", 0, 0.0702, 0.25], ["O", "8f", 0.1013, 0.2125, 0.6169], ["O", "8f", 0.1853, 0.4352, 0.9102]], "relaxed_in": "r²SCAN", "starting_structure": "a calculated one from the Materials Project"}, "values": {"net_doping_per_cm3": [1e+18, 1e+19, 1e+20, 1e+21], "seebeck_coefficient_microvolt_per_K": {"300 K": [-663, -466, -277, -130], "600 K": [-785, -587, -390, -206], "900 K": [-841, -643, -445, -252]}, "seebeck_coefficient_with_scattering_by_density_of_states_microvolt_per_K": {"300 K": [-564, -367, -180, -53], "600 K": [-687, -489, -294, -122], "900 K": [-761, -563, -366, -182]}, "seebeck_coefficient_by_axis_microvolt_per_K": {"best conducting": {"300 K": [-671, -474, -285, -135], "600 K": [-788, -590, -393, -206], "900 K": [-839, -641, -443, -249]}, "second": {"300 K": [-614, -416, -225, -90], "600 K": [-775, -577, -382, -216], "900 K": [-864, -666, -469, -283]}, "third": {"300 K": [-628, -431, -241, -75], "600 K": [-753, -555, -360, -197], "900 K": [-847, -648, -452, -269]}}, "conductivity_over_relaxation_time_1e18_per_ohm_m_s": {"300 K": [0.014, 0.14, 1.4, 12], "600 K": [0.011, 0.11, 1.1, 10], "900 K": [0.0087, 0.087, 0.87, 8.2]}, "conductivity_over_relaxation_time_by_axis_1e18_per_ohm_m_s": {"best conducting": {"300 K": [0.036, 0.36, 3.6, 33], "600 K": [0.029, 0.29, 2.9, 27], "900 K": [0.023, 0.23, 2.3, 22]}, "second": {"300 K": [0.0035, 0.034, 0.32, 2.0], "600 K": [0.0019, 0.019, 0.19, 1.6], "900 K": [0.0016, 0.016, 0.16, 1.5]}, "third": {"300 K": [0.0033, 0.032, 0.3, 1.7], "600 K": [0.0018, 0.018, 0.17, 1.4], "900 K": [0.0013, 0.013, 0.13, 1.2]}}, "fermi_level_above_the_conduction_band_bottom_eV": {"300 K": [-0.13, -0.07, 0.0, 0.08], "600 K": [-0.33, -0.21, -0.09, 0.04], "900 K": [-0.56, -0.39, -0.21, -0.02]}, "conductivity_mass_in_electron_masses": {"300 K": [2.0, 2.0, 2.0, 2.3], "600 K": [2.6, 2.6, 2.6, 2.8], "900 K": [3.2, 3.2, 3.2, 3.4]}, "seebeck_mass_in_electron_masses": {"300 K": [3.7, 3.8, 3.9, 5.0], "600 K": [4.8, 4.8, 4.8, 5.1], "900 K": [4.9, 4.9, 4.9, 5.0]}, "highest_power_factor_over_relaxation_time_1e10_W_per_m_K2_s": {"300 K": 20, "600 K": 42, "900 K": 52}, "doping_at_that_power_factor_per_cm3": {"300 K": 1e+21, "600 K": 1e+21, "900 K": 1e+21}, "seebeck_coefficient_at_that_power_factor_microvolt_per_K": {"300 K": -130, "600 K": -206, "900 K": -252}, "gap_of_these_bands_eV": 3.47}, "ground_state": {"method": "r²SCAN", "program": "dft", "energy_above_hull_meV_per_atom": 0, "magnetic_order": "none"}, "notes_on_the_results": {"notes": ["The bands have a gap of 3.47 eV, against a gap of 3.47 eV without spin–orbit coupling.", "Within 0.3 eV of their bottom, the conduction bands have minima at Γ (one valley), at the zone-boundary point k = (0, 1, 0) (one valley, 0.14 eV higher), at Γ (one valley, 0.17 eV higher), at Γ (one valley, 0.26 eV higher) and further off at other points. Here k is in the reciprocal axes of the conventional cell. Valleys with a barrier of under 15 meV between them count as one.", "The highest power factor is sought among the dopings of 10¹⁷ to 10²¹ per cm³ that give the coefficient the carriers' own sign, and leave the Fermi level within 0.5 eV of the gap. At 300, 600 and 900 K it is still rising at one of those limits."]}, "run_times": {"this_property": ["r²SCAN+SOC single point with band energies, 2 runs (16 atoms, 48 k-points): 20 s (bands at 72 k-points) and 53 s (bands at 264 k-points) on 16 vCPUs (AMD EPYC).", "BoltzTraP2, band interpolation and Boltzmann transport (16 atoms, 16 bands, 296 irreducible k-points): 5 s on 4 vCPUs (Intel Xeon).", "BoltzTraP2, band interpolation and search for valleys (16 atoms, 16 bands, 296 irreducible k-points): 2 s on 4 vCPUs (Intel Xeon).", "Together these used 20 vCPU-minutes."]}}